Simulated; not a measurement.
{"material": "amorphous SiO₂/largely crystalline HfO₂ with an oxide layer of 50% Dy and 50% Pa", "family": "dipole layers between amorphous silica and largely crystalline hafnia", "design": {"dopant": "Dy", "codopant": "Pa", "share": 50}, "added_cations_1e14_per_cm2": {"Dy": 3.63, "Pa": 3.63}, "method": "Learned potentials made this structure. NEP89 quenched the two films, and PET-MAD relaxed them, and then, with every mass set to 25 u, melted the middle of the stack at 5000 K, held it at 3200 K for 4.5 ps, cooled it to 1400 K in 9 ps and then to 100 K, and relaxed it. r²SCAN in our DFT code at 500 eV (PAW, Γ point, dipole correction) then relaxed it for up to 12 steps, towards 0.12 eV/Å. Atoms tagged 0 stayed where the potentials put them, and those tagged 2 moved as one body. The undoped stacks' and crystalline oxides' values were calculated beforehand in our DFT code, with the same PAW files. A threshold shift is the vacuum step of a blank, which is the same stack with a layer of HfO₂, less this stack's. The learned potential is poor for open 4f shells, so it melted Y in place of Dy, and only the DFT relaxation tells the two apart. There Dy is trivalent, with its 4f electrons held in the core, so their levels are left out of the gap.", "check_against_measurements": "This method missed its check: for six elements, differences between mean shifts were 0.32 V off, where 0.25 was allowed and predicting no change gives 0.44. That supports a large change's direction, and not its size. The other quantities are unchecked. Measured with Dy alone, in other stacks: about −0.25 V from a 1 nm cap, of which an unknown share reached the interface (Van Elshocht et al., Journal of Vacuum Science and Technology B 27, 209, 2009). No measured shift was compared for Pa.", "limits": "There is no silicon channel, gate metal or fixed charge, and the layer was put at the interface by hand. The potentials have no explicit long-range electrostatics. PET-MAD's energies favour large dipoles more than r²SCAN's do, so it probably exaggerates differences between layers. The slab's free faces can set its gap. The melt's height is fixed by an assumed volume for each oxide, which the added thickness mostly repeats.", "note": "This is one small glass. Its step scatters from glass to glass by 0.6 to 1.2 V, depending on the layer, so only the mean of many is a prediction. A state's shares are as our DFT code divides it among the atoms, and another division would give other shares.", "caution": "Some of these results are doubtful; see the notes after them.", "zero_of_the_shifts": "The blank only adds HfO₂ to HfO₂, which should shift nothing, yet its vacuum step lies 0.26 ± 0.05 V from that of the stack with no layer, for an unknown cause. So the zero of these shifts is unsure by about that much, and those from the blank were mostly more negative than the measured ones. This layer's mean shift is negative from the blank and positive from the stack with no layer, so the calculation doesn't show which way it moves a threshold.", "threshold_shift_of_all_cells_V": {"mean": -0.192, "standard_error": 0.068, "cells": 128, "mean_from_the_stack_with_no_layer": 0.073}, "r2SCAN": {"vacuum_step_hafnia_less_silica_eV": -1.234, "slab_gap_eV": 2.443, "highest_filled_state_shares": {"O": 0.95, "Si": 0.0, "Hf": 0.04, "Dy": 0.0, "Pa": 0.0}, "lowest_empty_state_shares": {"O": 0.1, "Si": 0.0, "Hf": 0.01, "Dy": 0.0, "Pa": 0.89}, "threshold_shift_V": -0.336, "largest_force_left_eV_per_angstrom": 0.1, "dopants": {"Dy": {"effective_coordination_number": 5.52, "oxygen_bond_angstrom": 2.264, "share_of_its_oxygens_on_Si": 0.47, "share_of_its_oxygens_on_Hf": 0.53}, "Pa": {"effective_coordination_number": 4.42, "oxygen_bond_angstrom": 2.139, "share_of_its_oxygens_on_Si": 0.37, "share_of_its_oxygens_on_Hf": 0.58}}, "Si_O_Si_bridges": 41, "oxygens_on_one_Si": 14, "O_O_bonds": 0}, "structure_from_the_learned_potentials": {"cell_angstrom": [10.5, 10.5, 29.0], "elements": "O Si Si O O Si Si O O Si O O O O O O Si Si O O O O O Si O O O O O Si O O Si Si Si O O O O O Si O Si O O Si O Si O O O O O O Si Si Si O Si O Si O O O O O Si Si Si O O O O O O O Hf O O Hf Hf O Hf O Hf O O Hf O O O Hf O O Hf O Hf O O Hf O O O O Hf O O O Hf Hf O O O Hf O Hf O Hf O O O Hf O Hf O Hf O O O Hf O O Hf O O Hf O Hf O O O Hf O O O O O O Dy O O Pa Dy O O O O Dy O O Pa O O O O Pa Dy Pa", "tags": "011101101001001000001100111100000101100011010011010001100011010011011000122121121211212112122221111211222212211222212111211221121211122122112122111111111111111111111111", "positions_angstrom": [[3.617, 1.126, 7.149], [8.741, 0.227, 13.934], [2.829, 8.456, 13.872], [8.266, 0.362, 10.158], [2.63, 7.328, 5.322], [7.02, 6.909, 11.472], [1.529, 1.29, 10.558], [6.095, 4.151, 5.559], [7.078, 6.265, 12.949], [1.507, 3.139, 5.945], [9.418, 0.23, 5.776], [1.816, 8.111, 9.749], [2.141, 4.634, 5.706], [0.182, 6.115, 5.768], [5.908, 2.85, 9.964], [10.441, 2.784, 5.613], [6.279, 2.517, 5.75], [1.749, 6.162, 6.098], [7.219, 9.412, 6.628], [8.988, 1.961, 7.699], [1.864, 10.313, 11.149], [7.234, 10.454, 14.539], [2.459, 2.173, 5.048], [8.832, 9.543, 6.729], [5.104, 1.422, 12.253], [4.113, 8.868, 10.495], [9.487, 8.368, 10.353], [10.1, 6.847, 13.261], [9.32, 8.074, 6.332], [2.61, 7.685, 8.418], [4.846, 8.746, 6.089], [6.202, 2.205, 7.348], [6.778, 5.261, 6.55], [8.491, 9.485, 11.05], [9.443, 6.507, 6.704], [0.182, 1.264, 9.637], [3.601, 9.872, 13.852], [1.699, 2.822, 7.54], [9.465, 6.393, 8.336], [7.808, 2.2, 5.298], [0.219, 5.584, 12.424], [5.552, 6.698, 10.81], [3.26, 8.761, 5.866], [0.132, 5.982, 10.826], [5.09, 1.649, 5.033], [9.194, 1.832, 6.074], [2.802, 1.635, 9.612], [2.539, 8.89, 10.973], [9.324, 9.931, 8.227], [5.216, 4.005, 12.422], [3.969, 6.852, 8.732], [2.619, 8.9, 7.343], [6.53, 4.688, 8.05], [9.005, 10.053, 12.476], [5.782, 2.747, 11.573], [3.077, 2.262, 8.176], [6.088, 8.315, 6.995], [6.265, 6.781, 6.505], [9.498, 6.767, 9.944], [6.375, 2.62, 14.933], [3.602, 1.123, 5.518], [1.402, 2.275, 11.77], [8.343, 5.433, 6.205], [1.749, 6.509, 7.706], [7.188, 8.552, 11.441], [1.639, 5.027, 12.967], [5.746, 3.326, 8.426], [9.292, 0.868, 8.944], [4.96, 7.708, 9.71], [5.972, 8.356, 8.628], [3.092, 10.142, 5.015], [4.138, 3.494, 8.276], [7.104, 6.372, 20.276], [0.376, 8.055, 21.961], [0.425, 9.806, 23.916], [9.43, 5.542, 18.873], [1.791, 9.805, 22.441], [5.193, 0.108, 16.078], [6.518, 0.724, 18.242], [7.04, 2.798, 22.46], [2.861, 8.043, 19.681], [5.628, 1.053, 21.971], [5.37, 0.44, 19.824], [5.474, 7.9, 16.773], [9.631, 4.549, 23.552], [7.377, 2.7, 12.009], [8.484, 9.802, 23.981], [7.735, 4.542, 19.542], [8.724, 0.475, 17.099], [8.151, 4.548, 22.173], [7.99, 3.296, 17.69], [7.04, 6.299, 22.459], [3.226, 9.803, 23.976], [8.485, 6.302, 23.981], [1.79, 2.804, 22.438], [6.98, 2.659, 20.186], [9.923, 7.706, 14.989], [1.65, 6.395, 20.266], [1.207, 4.339, 17.994], [7.043, 9.8, 22.455], [7.531, 8.5, 18.24], [2.272, 8.656, 17.907], [5.67, 2.798, 23.932], [5.624, 4.548, 21.973], [1.79, 6.305, 22.441], [2.906, 8.055, 22.157], [7.656, 10.023, 20.302], [8.154, 8.05, 22.168], [9.63, 8.051, 23.551], [0.563, 4.621, 19.834], [9.79, 9.807, 14.862], [5.625, 8.044, 21.972], [8.484, 2.798, 23.985], [9.632, 1.051, 23.55], [5.67, 6.296, 23.932], [6.134, 3.867, 16.627], [0.374, 4.553, 21.96], [8.373, 1.618, 18.906], [1.653, 8.344, 15.031], [6.463, 5.324, 18.064], [0.427, 2.804, 23.917], [9.857, 4.617, 16.883], [1.68, 2.963, 20.357], [4.373, 4.552, 23.553], [5.669, 9.8, 23.922], [5.907, 7.251, 18.726], [10.448, 6.333, 16.24], [2.908, 1.052, 22.155], [9.476, 3.185, 19.748], [4.373, 8.051, 23.553], [0.476, 3.429, 15.77], [2.854, 5.162, 15.904], [1.684, 1.114, 19.681], [2.904, 4.557, 22.157], [0.426, 6.302, 23.918], [7.055, 9.863, 16.624], [0.379, 1.058, 21.959], [4.374, 1.051, 23.552], [1.794, 9.691, 20.354], [9.724, 4.309, 12.803], [8.157, 1.05, 22.165], [2.473, 3.363, 16.606], [3.227, 2.803, 23.968], [3.227, 6.305, 23.973], [3.983, 6.666, 18.681], [4.424, 3.121, 17.14], [3.917, 7.286, 14.309], [8.278, 4.693, 15.462], [3.218, 7.167, 16.599], [9.157, 1.792, 13.987], [5.603, 5.151, 15.178], [9.204, 8.878, 19.492], [0.781, 2.672, 13.711], [1.613, 1.515, 17.723], [4.828, 8.998, 19.603], [8.012, 8.05, 15.544], [1.373, 0.868, 15.174], [3.661, 4.87, 13.81], [8.087, 6.184, 10.514], [10.092, 0.392, 19.274], [0.604, 10.386, 16.634], [10.15, 8.68, 17.708], [3.658, 1.119, 19.44], [2.33, 8.088, 12.369], [3.143, 2.789, 14.607], [7.744, 3.885, 13.628], [6.199, 7.165, 14.797], [4.837, 1.071, 14.355]]}, "structure_after_r2SCAN": {"cell_angstrom": [10.5, 10.5, 29.0], "elements": "O Si Si O O Si Si O O Si O O O O O O Si Si O O O O O Si O O O O O Si O O Si Si Si O O O O O Si O Si O O Si O Si O O O O O O Si Si Si O Si O Si O O O O O Si Si Si O O O O O O O Hf O O Hf Hf O Hf O Hf O O Hf O O O Hf O O Hf O Hf O O Hf O O O O Hf O O O Hf Hf O O O Hf O Hf O Hf O O O Hf O Hf O Hf O O O Hf O O Hf O O Hf O Hf O O O Hf O O O O O O Dy O O Pa Dy O O O O Dy O O Pa O O O O Pa Dy Pa", "tags": "011101101001001000001100111100000101100011010011010001100011010011011000122121121211212112122221111211222212211222212111211221121211122122112122111111111111111111111111", "positions_angstrom": [[3.617, 1.126, 7.149], [9.051, 0.508, 13.861], [3.108, 8.777, 13.798], [8.313, 0.417, 10.179], [2.63, 7.328, 5.322], [7.084, 7.032, 11.453], [1.532, 1.328, 10.517], [6.095, 4.151, 5.559], [7.221, 6.367, 12.912], [1.507, 3.139, 5.945], [9.418, 0.23, 5.776], [1.837, 8.131, 9.759], [2.141, 4.634, 5.706], [0.182, 6.115, 5.768], [5.959, 2.87, 9.954], [10.441, 2.784, 5.613], [6.279, 2.517, 5.75], [1.749, 6.162, 6.098], [7.219, 9.412, 6.628], [8.988, 1.961, 7.699], [1.828, 10.358, 11.138], [7.564, 10.819, 14.513], [2.459, 2.173, 5.048], [8.832, 9.543, 6.729], [5.471, 1.542, 12.301], [4.125, 8.981, 10.386], [9.549, 8.439, 10.349], [10.372, 7.129, 13.107], [9.32, 8.074, 6.332], [2.61, 7.685, 8.418], [4.846, 8.746, 6.089], [6.202, 2.205, 7.348], [6.778, 5.261, 6.55], [8.599, 9.567, 11.08], [9.443, 6.507, 6.704], [0.212, 1.276, 9.579], [3.85, 10.205, 13.746], [1.699, 2.822, 7.54], [9.465, 6.393, 8.336], [7.808, 2.2, 5.298], [0.441, 5.806, 12.338], [5.576, 6.838, 10.868], [3.26, 8.761, 5.866], [0.216, 6.066, 10.735], [5.09, 1.649, 5.033], [9.194, 1.832, 6.074], [2.836, 1.612, 9.601], [2.576, 8.981, 10.922], [9.324, 9.931, 8.227], [5.437, 4.111, 12.434], [3.969, 6.852, 8.732], [2.619, 8.9, 7.343], [6.53, 4.688, 8.05], [9.201, 10.152, 12.472], [6.033, 2.883, 11.556], [3.077, 2.262, 8.176], [6.088, 8.315, 6.995], [6.265, 6.781, 6.505], [9.545, 6.842, 9.91], [6.639, 2.911, 14.907], [3.602, 1.123, 5.518], [1.418, 2.368, 11.678], [8.343, 5.433, 6.205], [1.749, 6.509, 7.706], [7.289, 8.665, 11.519], [1.888, 5.254, 12.816], [5.746, 3.326, 8.426], [9.308, 0.879, 8.928], [4.946, 7.75, 9.695], [5.972, 8.356, 8.628], [3.092, 10.142, 5.015], [4.138, 3.494, 8.276], [7.565, 7.004, 20.077], [0.773, 8.683, 21.769], [0.822, 10.434, 23.724], [9.772, 6.007, 18.694], [2.188, 10.433, 22.249], [5.46, 0.424, 15.982], [6.82, 1.328, 18.06], [7.436, 3.426, 22.268], [3.176, 8.653, 19.483], [6.025, 1.681, 21.779], [5.653, 0.999, 19.633], [5.732, 8.187, 16.651], [10.028, 5.177, 23.36], [7.645, 2.995, 11.872], [8.88, 10.43, 23.789], [8.088, 5.07, 19.399], [9.095, 0.895, 17.057], [8.548, 5.176, 21.981], [8.333, 3.781, 17.591], [7.436, 6.927, 22.267], [3.623, 10.431, 23.784], [8.882, 6.93, 23.789], [2.187, 3.432, 22.246], [7.368, 3.232, 20.055], [10.221, 8.06, 14.802], [1.968, 7.001, 20.074], [1.546, 4.849, 17.807], [7.44, 10.428, 22.263], [7.781, 8.995, 18.1], [2.58, 9.203, 17.669], [6.066, 3.426, 23.74], [6.021, 5.176, 21.781], [2.186, 6.933, 22.249], [3.302, 8.683, 21.965], [7.902, 10.617, 20.118], [8.551, 8.678, 21.976], [10.026, 8.679, 23.359], [0.949, 5.202, 19.644], [10.151, 10.194, 14.815], [6.022, 8.672, 21.78], [8.881, 3.426, 23.793], [10.028, 1.68, 23.358], [6.067, 6.924, 23.74], [6.411, 4.227, 16.554], [0.771, 5.181, 21.768], [8.743, 2.09, 18.845], [1.933, 8.684, 14.963], [6.696, 5.728, 18.014], [0.824, 3.432, 23.725], [10.113, 4.984, 16.745], [2.108, 3.591, 20.179], [4.769, 5.18, 23.361], [6.066, 10.428, 23.73], [6.174, 7.704, 18.577], [10.693, 6.684, 16.046], [3.305, 1.68, 21.963], [9.905, 3.638, 19.563], [4.77, 8.679, 23.361], [0.715, 3.752, 15.683], [3.1, 5.531, 15.73], [1.927, 1.715, 19.59], [3.301, 5.185, 21.965], [0.822, 6.93, 23.726], [7.399, 10.377, 16.539], [0.776, 1.686, 21.767], [4.771, 1.679, 23.36], [2.217, 10.3, 20.186], [9.97, 4.562, 12.821], [8.553, 1.679, 21.973], [2.706, 3.75, 16.479], [3.624, 3.431, 23.776], [3.624, 6.933, 23.781], [4.245, 7.162, 18.588], [4.67, 3.453, 16.942], [4.226, 7.638, 14.24], [8.492, 5.0, 15.333], [3.509, 7.512, 16.48], [9.448, 2.074, 13.818], [5.83, 5.499, 15.158], [9.416, 9.285, 19.44], [1.069, 2.986, 13.625], [1.773, 1.985, 17.636], [5.125, 9.542, 19.38], [8.338, 8.396, 15.385], [1.805, 1.184, 15.156], [3.937, 5.231, 13.687], [8.113, 6.3, 10.47], [10.379, 0.749, 19.271], [0.999, 10.697, 16.594], [10.443, 9.05, 17.738], [3.936, 1.67, 19.278], [2.544, 8.253, 12.368], [3.354, 3.168, 14.455], [7.982, 4.108, 13.552], [6.51, 7.494, 14.723], [4.966, 1.469, 14.358]]}, "notes_on_the_results": {"known_limit": "Where our DFT code holds a lanthanide's 4f shell in the core, it uses pslibrary's PAW files with an added f projector. That projector was set by agreement with VASP, so a repeat in VASP isn't wholly independent. "}, "run_times": ["melt and quench of 2 cells with the learned potential PET-MAD, 64 runs (168 atoms): 2,068 to 5,717 s each on 4 vCPUs (AMD EPYC, Intel Xeon).", "r²SCAN relaxation in our DFT code, 128 runs (168 atoms): 324 to 1,745 s each on 16 vCPUs (AMD EPYC, Intel Xeon).", "HSE06 single point in our DFT code, 4 runs (168 atoms): 558 to 1,203 s each on 16 vCPUs (AMD EPYC, Intel Xeon)."]}